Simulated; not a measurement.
{"formula": "CaTaO2N", "space_group": "Pmc2_1", "property": "Seebeck coefficient against doping and temperature", "of": {"carriers": "holes"}, "method": {"name": "Boltzmann equation at a constant relaxation time, on r²SCAN's bands with spin–orbit coupling", "program": "The DFT code and BoltzTraP2 26.3.1", "known_error": "In our only tests with gaps over 1 eV in r²SCAN, on three oxides and TiCoSb, whose gaps reach 2.2 eV, it fell short of all 14 measured coefficients, typically by a third."}, "notes": ["BoltzTraP2 interpolated the bands from 392 k-points that symmetry leaves distinct, and misses further points near the edges by about 1 meV.", "Each mass is that of one parabolic band with as many holes and the same conductivity or Seebeck coefficient.", "While one sign of carrier conducts, the coefficient depends on how the relaxation time changes with energy, and not on its length. The second set of values has scattering in proportion to the density of states, which in doped crystals missed measurements by more, nearly always falling short, and sometimes had the wrong sign.", "The highest power factor is sought among the dopings of 10¹⁷ to 10²¹ per cm³ that give the coefficient the carriers' own sign, and leave the Fermi level within 0.5 eV of the gap.", "Doping only moves the Fermi level in the static crystal's bands, which is crude at 10²¹ per cm³. Phonon drag and polarons are left out, and whether the crystal can be so doped or so heated isn't calculated.", "The remaining notes are on the crystal's structure and ground state.", "The gap in r²SCAN is typically 20 to 30% too narrow, by our tests."], "caution": "Some of these results are doubtful; see the notes after them.", "values": {"net_doping_per_cm3": [1e+18, 1e+19, 1e+20, 1e+21], "seebeck_coefficient_microvolt_per_K": {"300 K": [661, 463, 264, 64], "600 K": [710, 512, 313, 114], "900 K": [742, 543, 345, 147]}, "seebeck_coefficient_with_scattering_by_density_of_states_microvolt_per_K": {"300 K": [660, 463, 271, 83], "600 K": [715, 517, 318, 105], "900 K": [736, 537, 338, 131]}, "seebeck_coefficient_by_axis_microvolt_per_K": {"a": {"300 K": [606, 408, 210, -3], "600 K": [647, 448, 248, 42], "900 K": [682, 485, 287, 102]}, "b": {"300 K": [622, 423, 222, 17], "600 K": [669, 470, 272, 91], "900 K": [716, 518, 321, 144]}, "c": {"300 K": [663, 465, 266, 65], "600 K": [711, 513, 314, 114], "900 K": [742, 544, 345, 148]}}, "conductivity_over_relaxation_time_1e18_per_ohm_m_s": {"300 K": [0.027, 0.27, 2.7, 26], "600 K": [0.026, 0.26, 2.6, 24], "900 K": [0.024, 0.24, 2.4, 23]}, "conductivity_over_relaxation_time_by_axis_1e18_per_ohm_m_s": {"a": {"300 K": [0.0011, 0.011, 0.1, 0.45], "600 K": [0.00067, 0.0066, 0.063, 0.35], "900 K": [0.00047, 0.0047, 0.045, 0.29]}, "b": {"300 K": [0.0022, 0.022, 0.21, 1.1], "600 K": [0.0015, 0.015, 0.14, 0.98], "900 K": [0.0012, 0.012, 0.12, 0.95]}, "c": {"300 K": [0.079, 0.79, 7.9, 76], "600 K": [0.076, 0.76, 7.5, 72], "900 K": [0.072, 0.72, 7.1, 68]}}, "fermi_level_below_the_valence_band_top_eV": {"300 K": [-0.14, -0.08, -0.02, 0.09], "600 K": [-0.32, -0.2, -0.08, 0.09], "900 K": [-0.52, -0.34, -0.16, 0.07]}, "conductivity_mass_in_electron_masses": {"300 K": [1.0, 1.0, 1.0, 1.1], "600 K": [1.1, 1.1, 1.1, 1.2], "900 K": [1.2, 1.2, 1.2, 1.2]}, "seebeck_mass_in_electron_masses": {"300 K": [3.7, 3.7, 3.5, 2.2], "600 K": [2.7, 2.7, 2.6, 2.1], "900 K": [2.3, 2.3, 2.2, 2.0]}, "highest_power_factor_over_relaxation_time_1e10_W_per_m_K2_s": {"300 K": 23, "600 K": 38, "900 K": 52}, "doping_at_that_power_factor_per_cm3": {"300 K": 3e+20, "600 K": 5e+20, "900 K": 7e+20}, "seebeck_coefficient_at_that_power_factor_microvolt_per_K": {"300 K": 178, "600 K": 179, "900 K": 176}, "gap_of_these_bands_eV": 1.96}, "structure": {"cell": {"a": 7.788, "b": 5.559, "c": 5.667}, "sites": [["Ca", "2a", 0, 0.2352, 0], ["Ca", "2b", 0.5, 0.2565, 0.0825], ["Ta", "4c", 0.2543, 0.2645, 0.5469], ["O", "2a", 0, 0.329, 0.5475], ["O", "2b", 0.5, 0.1531, 0.5026], ["O", "4c", 0.2034, 0.0378, 0.2348], ["N", "4c", 0.2953, 0.4643, 0.8154]], "relaxed_in": "r²SCAN", "starting_structure": "a calculated one from the Materials Project"}, "ground_state": {"method": "r²SCAN", "program": "dft", "energy_above_hull_meV_per_atom": 1, "magnetic_order": "none"}, "notes_on_the_results": {"notes": ["The bands have a gap of 1.96 eV, against a gap of 2.01 eV without spin–orbit coupling.", "Within 0.3 eV of their top, the valence bands have maxima at the zone-boundary point k = (0.5, 0, 0) (one valley) and at the zone-boundary point k = (0.5, 0, 0) (one valley, 0.20 eV lower). Here k is in the reciprocal axes of the conventional cell. Valleys with a barrier of under 15 meV between them count as one.", "The values without an axis are for grains of all orientations side by side. It can conduct under 5% as well along a and along b as it does at best, so the coefficient there is of little use.", "The remaining notes are on the crystal's structure and ground state.", "Learned potentials relaxed some other structures of this formula and put them higher, and DFT didn't calculate them, so one may still be lower."]}, "run_times": {"this_property": ["r²SCAN+SOC single point with band energies, 4 runs (20 atoms, 36 k-points): from 58 s (bands at 36 k-points) to 3.5 min (bands at 125 k-points) on 16 vCPUs (Intel Xeon), summing to 10 min.", "BoltzTraP2, band interpolation and Boltzmann transport (20 atoms, 20 bands, 392 irreducible k-points): 8 s on 4 vCPUs (AMD EPYC).", "BoltzTraP2, band interpolation and search for valleys (20 atoms, 20 bands, 392 irreducible k-points): 4 s on 4 vCPUs (AMD EPYC).", "Together these used 2.7 vCPU-hours."]}}